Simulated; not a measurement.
{"what": "The passage of one Cr atom through monolayer 1H-WS₂ with a vacancy of one W and all its six S neighbours.", "series": ["Metals through monolayer 1H-WS₂ with a vacancy of one W and all its six S neighbours (the metal changes)", "Cr through openings in monolayer 1H-WS₂ (the opening changes)"], "method": "Plane-wave PAW DFT in our DFT code, with a smooth cutoff about 480 eV, Gaussian smearing of 0.01 eV, a dipole correction and a search for lower electronic states at each minimum and top. Structures, and every value that names no other method, are from r²SCAN+rVV10 on Γ alone, at its own lattice constant. The values of HSE06+rVV10, rev-vdW-DF2, RPBE are single points at those structures, and not their own minima or saddles. HSE06's rVV10 has our DFT code's own fitted damping. RPBE has no dispersion. Each value under energies includes the change that r²SCAN+rVV10 gave on a Γ-centred 3×3 k-mesh. The periodic cell is neutral, with one guest, and the sheet free-standing, with no substrate, metal film or field. Energies are static, with no zero-point or thermal terms, and with collinear spin and no spin–orbit coupling.", "search": "The learned potential PET-MAD-S 1.6 proposed the structures: it dropped the atom on up to ten spots of each face (or of one, where they're alike) and put it at 16 random places in the sheet, all within 3.8 Å of the defect's middle, and relaxed 1 way through, of which 1 had its minima relaxed in DFT. The minima and tops given here were then relaxed in r²SCAN+rVV10, with every atom free and the cell fixed, the tops by a climbing elastic band. The atom was also dropped into the widest channel, and straight over the potential's best landing, in r²SCAN+rVV10 itself. The path is the lowest over all those hops, which may be joined through copies by symmetry. Hops that looked far lower than the highest weren't climbed. No path was tried on which the atom stays behind in place of one of the sheet's, so a lower route may exist.", "lab_check": "The barriers are unchecked, as we found no measured one for a metal's passage through a known opening. Against related measurements, mostly on supported sheets or bulk crystals, r²SCAN+rVV10 missed two of our marks. Taking a top under the free atom's energy plus 0.3 eV as passable, it gave 4 of 5 reported outcomes (3 of them inferred with DFT's help), but not the only one that was blocked, Au at bilayer silica. For K on graphene it gave a binding 46% (0.46 eV) stronger, and a height just over 7% lower, than those on graphite, against marks of 25% and 7%. It met our marks on 6 bond lengths in graphene's holes (1.2% off on average; 4 are EXAFS fits of N-doped carbon powders) and on adatoms' sites and magnetism (5 of 6 right, but not Co's site).", "known_errors": "The search can miss a lower path or minimum. A second one, with other random starts and twice the effort, moved 5 of 58 random cases' barriers by over 0.1 eV: one down by 0.4 eV (53%), and four up by 8 to 14%. Another learned potential led DFT to a barrier over 0.1 eV lower in 2 of 27 (by 4 to 5%), and to such a deeper minimum in 1 of 28 (by 7% of its binding). Cells about twice as large moved 10 barriers by 0.05 eV on average (1.5% of their mean, but 45% of the smallest), and their binding energies by up to 7%, though the cases that depend most on the k-mesh weren't among them. In 4 cases VASP, on the same structures, differed by up to 0.02 eV in the barrier (at most 8%) and up to 0.13 eV in the binding energy (29% of that one).", "definitions": "A minimum counts if the guest has pulled none of the sheet's atoms from its place and lies within 4.6 Å of the defect's axis, or else only where no other was found. A landing is the lowest such one that an atom dropped from that side relaxed into, which can lie within the sheet, or at which the proposed paths stopped at over 2.1 Å from the middle on that side, if the way from there has the same top. A barrier is the path's top over that landing, so it leaves out the energy to get away again afterwards. The binding energy is the free atom's and the empty sheet's, less that of the deepest minimum that counts, which needn't lie on the path. A height is over the sheet's middle plane, as that lies about the atom. The solid metal is antiferromagnetic bcc Cr.", "empty_sheet": {"cell": "W26S48", "unstrained_lattice_constant_A": 3.17, "faces_are_alike": true, "widest_straight_channel_radius_to_the_nuclei_A": 3.11, "cell_moment_muB": {"r²SCAN+rVV10": 4.0, "HSE06+rVV10": 4.0, "rev-vdW-DF2": 2.0, "RPBE": 4.0}, "highest_filled_and_lowest_empty_level_from_the_upper_vacuum_eV": {"r²SCAN+rVV10": [-5.6, -5.21], "HSE06+rVV10": [-5.9, -5.0]}, "about": "This is the lowest form that was found from starts near the plain cut. One whose atoms have hopped to other sites could be lower.", "largest_move_as_the_opening_relaxed_A": 0.34}, "free_atom_moment_muB": {"r²SCAN+rVV10": 6.0, "HSE06+rVV10": 6.0, "rev-vdW-DF2": 6.0, "RPBE": 6.0}, "outcome": "From above the atom relaxes as far as it does from below, so no barrier was found on the way in. What holds it back is the depth of its minimum. In r²SCAN+rVV10 the opening holds the atom 4.5 eV more tightly than the perfect sheet does, so getting away costs more than passing.", "energies": {"barrier_from_above_eV": {"r²SCAN+rVV10": 0.0}, "binding_energy_eV": {"r²SCAN+rVV10": 5.55, "HSE06+rVV10": 5.26, "rev-vdW-DF2": 5.57, "RPBE": 5.15}, "deepest_minimum_over_the_solid_metal_eV": {"r²SCAN+rVV10": -1.8}, "deepest_minimum_over_an_adatom_on_the_perfect_sheet_eV": {"r²SCAN+rVV10": -4.51, "HSE06+rVV10": -4.43, "rev-vdW-DF2": -4.5, "RPBE": -4.61}}, "agreement": {"binding_energy": "The 4 functionals span 0.42 eV (8% of r²SCAN+rVV10's value), and agree on the sign."}, "landing_from_above": {"height_A": -0.0, "nearest_neighbours_A": {"W": [3.01, 3.01, 3.01, 3.01, 3.01, 3.01]}, "guest_hirshfeld_moment_muB": 3.88, "guest_bader_charge_e": 0.65, "largest_move_of_a_sheet_atom_A": 0.16, "cell_moment_muB": {"r²SCAN+rVV10": 0.0, "HSE06+rVV10": 0.0, "rev-vdW-DF2": 0.0, "RPBE": 0.0}, "highest_filled_and_lowest_empty_level_from_the_upper_vacuum_eV": {"r²SCAN+rVV10": [-5.69, -5.41], "HSE06+rVV10": [-5.9, -5.24]}}, "structures": {"about": "Cartesian positions in Å, from r²SCAN+rVV10, of the guest and of 24 of the sheet's atoms about its way.", "cell": [[14.265, 8.236, 0.0], [-14.265, 8.236, 0.0], [0.0, 0.0, 17.0]], "empty": ["W 3.11 -0.20 0.00", "S 4.69 -0.93 1.57", "S 4.69 -0.93 -1.57", "S -2.88 1.66 1.50", "S -2.88 1.66 -1.50", "W -1.35 2.82 0.00", "S -1.54 4.54 1.58", "S -1.54 4.54 -1.58", "W 1.37 2.82 0.00", "S 2.90 1.68 1.51", "S 2.90 1.68 -1.51", "S 1.55 4.55 1.58", "S 1.55 4.55 -1.58", "W -1.76 -2.60 0.00", "S -0.01 -3.35 1.51", "S -0.01 -3.35 -1.51", "W 1.73 -2.59 0.00", "S 3.15 -3.60 1.57", "S 3.15 -3.60 -1.57", "S -3.16 -3.61 1.58", "S -3.16 -3.61 -1.58", "S -4.70 -0.94 1.58", "S -4.70 -0.94 -1.58", "W -3.11 -0.24 0.00"], "landing_from_above": ["Cr 0.00 0.00 0.00", "W 3.01 -0.12 0.00", "S 4.65 -0.89 1.56", "S 4.64 -0.89 -1.56", "S -2.95 1.70 1.55", "S -2.95 1.70 -1.55", "W -1.40 2.66 0.00", "S -1.55 4.47 1.56", "S -1.55 4.47 -1.56", "W 1.40 2.66 0.00", "S 2.95 1.70 1.55", "S 2.95 1.70 -1.55", "S 1.55 4.47 1.56", "S 1.55 4.47 -1.56", "W -1.61 -2.54 0.00", "S 0.00 -3.41 1.55", "S 0.00 -3.41 -1.55", "W 1.61 -2.54 0.00", "S 3.10 -3.58 1.56", "S 3.10 -3.58 -1.56", "S -3.10 -3.58 1.56", "S -3.10 -3.58 -1.56", "S -4.65 -0.89 1.56", "S -4.64 -0.89 -1.56", "W -3.01 -0.12 0.00"]}, "run_times": ["relaxation with r²SCAN+rVV10 in our DFT code (3 atoms): 5 s on 8 vCPUs (AMD EPYC).", "starting structures, relaxed by the learned potential PET-MAD-S 1.6 (74 atoms): 61 s on 4 vCPUs (AMD EPYC).", "r²SCAN+rVV10 relaxations in our DFT code, with searches for lower electronic states, 25 runs (74 to 75 atoms): 188 to 1,699 s each on 16 vCPUs (AMD EPYC, Intel Xeon).", "a search for resting places and paths, by the learned potential PET-MAD-S 1.6 (75 atoms): 309 s on 8 vCPUs (AMD EPYC).", "single points in our DFT code, with searches for lower electronic states, by r²SCAN+rVV10, rev-vdW-DF2, RPBE, 3 runs (1 to 75 atoms): 35 to 1,466 s each on 16 vCPUs (AMD EPYC).", "HSE06+rVV10 single point in our DFT code, started from r²SCAN+rVV10's, with searches for lower electronic states (75 atoms): 31 s on one H100.", "HSE06+rVV10 single point in our DFT code, started from r²SCAN+rVV10's, with searches for lower electronic states, 2 runs (1 to 74 atoms): 17 to 77 s each on one H200.", "r²SCAN+rVV10 relaxation of the solid metal in our DFT code (2 atoms): 10 s on 8 vCPUs (AMD EPYC)."]}